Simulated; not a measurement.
{"formula": "Mg8In2Ga", "space_group": "Immm", "property": "Bader charges", "method": {"name": "r²SCAN, with Bader's analysis of the density", "program": "our DFT code", "known_error": "In our tests on over 100 crystals, our DFT code's and VASP's mean charges of an element differed by 0.01 e in the median, and by about 0.3 e at most, in perchlorates, where our DFT code's match a calculation with all the electrons."}, "notes": ["Sites are numbered by element in the order of the structure's list, and are given only where an element's atoms differ by 0.05 e or more.", "A Bader charge is not an oxidation state: in a salt it's usually smaller, and in an alloy it also counts how the atoms share the space.", "Our own script averages the atoms' charges, and gives any maximum of the density on a bond between two like atoms of a non-metal or metalloid to those atoms.", "Electrons between the atoms, as in an electride, count as an atom's unless the density has a maximum there."], "structure": {"cell": {"a": 4.978, "b": 6.584, "c": 14.812}, "sites": [["Mg", "4g", 0, 0.2484, 0], ["Mg", "4i", 0, 0, 0.1812], ["Mg", "8l", 0, 0.2415, 0.3584], ["In", "4j", 0.5, 0, 0.3218], ["Ga", "2b", 0, 0.5, 0.5]], "relaxed_in": "r²SCAN", "starting_structure": "a calculated one from the Alexandria database"}, "values": {"mean_charges_e": {"Mg": 1.32, "In": -3.55, "Ga": -3.42}, "charges_of_unlike_sites_e": {"Mg1": 1.36, "Mg2": 1.1, "Mg3": 1.4}, "mean_basin_volumes_Å3": {"Mg": 9.4, "In": 58.1, "Ga": 51.0}}, "ground_state": {"method": "r²SCAN", "program": "our DFT code", "energy_above_hull_meV_per_atom": 31, "magnetic_order": "none"}, "run_times": {"this_property": ["Our DFT code, r²SCAN single point with Bader charges (11 atoms, 432 k-points): 11 s on 16 vCPUs (AMD EPYC)."]}}